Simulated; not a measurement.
{"material": "amorphous Ge₁₄Se₄₇Te₃₉", "nominal_atomic_percent": {"Ge": 14.0, "Se": 47.0, "Te": 39.0}, "how_its_cells_were_made": "A learned potential (a NEP) cooled 6 melts of about 100 atoms (starting temperature 1200 K) at 0.7 K/ps, under 0.3 GPa, and another, PET-MAD, annealed them. VASP, in r²SCAN+rVV10 without spin, then relaxed each glass's atoms and volume at 0 K. The melts were cooled under a load, which was chosen to bring six trial glasses near their measured densities. So fast a quench leaves more disorder than a real glass has, and the composition may really crystallise or unmix.", "cell": "Number 6 of 6. One cell's values scatter about the glass's.", "atoms_in_the_cell": {"Ge": 14, "Se": 47, "Te": 39}, "structure": {"method": "A learned potential's quench, last relaxed in r²SCAN+rVV10 by our DFT code.", "cubic_cell_side_angstrom": 14.944, "positions_angstrom": {"Ge": [[7.03, 0.88, 2.91], [5.58, 11.18, 0.16], [3.14, 10.22, 2.34], [6.75, 13.57, 5.92], [0.66, 11.51, 7.61], [1.79, 14.05, 10.01], [11.78, 2.01, 10.16], [10.2, 14.55, 12.62], [7.44, 12.43, 12.92], [0.0, 11.81, 4.0], [10.42, 9.23, 9.31], [8.98, 5.98, 8.95], [3.26, 12.46, 5.18], [1.73, 10.53, 11.17]], "Se": [[10.1, 11.59, 9.18], [3.25, 11.61, 0.42], [9.82, 12.2, 12.92], [0.88, 1.6, 0.15], [0.49, 10.65, 13.18], [12.39, 8.8, 8.02], [6.06, 10.5, 12.85], [11.51, 14.61, 10.59], [3.22, 12.32, 10.74], [6.74, 13.26, 0.11], [0.59, 13.84, 7.97], [11.67, 0.22, 14.37], [0.15, 10.08, 9.41], [1.5, 13.64, 4.15], [8.37, 1.32, 1.01], [2.65, 10.71, 6.65], [11.32, 5.42, 9.1], [4.83, 1.08, 2.08], [13.05, 12.59, 2.8], [7.47, 2.49, 4.58], [8.09, 0.72, 12.33], [8.52, 8.21, 8.36], [5.45, 6.68, 13.38], [6.19, 4.72, 14.44], [6.77, 10.75, 9.83], [11.2, 3.39, 12.01], [10.46, 2.5, 8.19], [0.94, 9.79, 3.09], [7.05, 13.92, 11.12], [10.52, 8.55, 11.55], [7.54, 0.06, 7.65], [7.67, 13.68, 3.75], [14.79, 12.98, 0.48], [4.1, 8.19, 1.62], [3.82, 5.37, 10.51], [4.48, 14.23, 6.18], [4.74, 11.27, 3.8], [7.34, 11.26, 6.27], [1.62, 4.99, 1.26], [8.18, 5.34, 11.1], [12.04, 4.43, 4.08], [13.86, 11.17, 6.03], [12.29, 8.93, 3.23], [3.22, 8.66, 11.39], [13.98, 2.51, 9.42], [1.7, 1.86, 6.31], [5.42, 3.69, 11.22]], "Te": [[10.21, 5.91, 14.19], [3.92, 1.86, 12.06], [0.15, 3.84, 11.44], [6.82, 5.45, 1.84], [3.65, 0.84, 9.51], [4.69, 9.6, 9.26], [12.86, 0.63, 5.25], [7.58, 6.42, 5.19], [1.48, 5.97, 6.73], [11.89, 6.57, 6.91], [5.32, 7.95, 5.64], [10.02, 1.85, 4.74], [13.33, 2.58, 13.28], [1.49, 14.41, 13.93], [4.31, 3.29, 3.31], [10.69, 0.69, 1.97], [9.83, 11.54, 6.63], [10.09, 0.14, 7.15], [7.47, 7.62, 12.14], [7.75, 4.53, 7.15], [12.84, 9.68, 12.32], [14.11, 14.94, 2.03], [3.18, 6.45, 4.62], [6.57, 9.38, 1.77], [12.4, 9.29, 0.53], [9.09, 11.2, 1.72], [14.25, 6.02, 1.33], [1.24, 7.75, 13.49], [9.76, 8.6, 0.12], [12.75, 3.72, 1.7], [9.89, 9.52, 3.72], [13.96, 7.1, 11.88], [2.5, 3.75, 7.99], [1.64, 2.89, 3.97], [13.76, 3.2, 5.56], [9.57, 4.96, 1.7], [4.92, 6.79, 8.61], [14.82, 14.52, 11.66], [2.19, 5.07, 13.67]]}}, "density": {"method": "The volume that VASP's r²SCAN+rVV10 gave after the learned potential's quench.", "known_error": "It was about 4% under the measured density in 32 chalcogenide glasses and films.", "g_per_cm3": 4.83}, "thermal_conductivity": {"method": "Calculated by the harmonic theory of Allen and Feldman, in r²SCAN+rVV10 without spin, by our plane-wave PAW DFT code. That relaxed the cell's atoms again at its volume, to 0.003 eV/Å, and found its force constants by perturbation theory, at 300 eV and Γ. They were interpolated to 4×4×4 wavevectors. The long-ranged forces of the Born charges are left out in this cell, where the filled and empty levels at that k-point, which may be a defect's, lie within 0.5 eV, and the levels there are smeared by 0.05 eV. A mode's diffusivity sums its couplings to the others by the heat flux, and we gave that sum's delta function a Gaussian's standard deviation of 0.32 meV, which is four spacings of the lower half of the modes. The modes have Bose–Einstein statistics, and the structure is frozen at every temperature. Anharmonicity, the long free paths of sound waves, any electrons' heat and a film's interfaces are left out.", "known_error": "It usually reads low, and it failed its check on changes. For about 35 chalcogenide glasses and films at room temperature, it gave a median of about 0.75 of the measured value, and 0.6 to 1.15 for eight in ten. Most bulk selenides read about 0.7, as did Ge₂Sb₂Te₅, the best-measured film, while one laboratory's films and two Te-rich glasses mostly read high. It followed the changes among bulk Ge–Ga–Se glasses, but among like tellurides it did worse than assuming none. Other temperatures are unchecked, and many such glasses soften or crystallise below 600 K.", "at_300_k_w_per_m_k": 0.124, "along_x_y_and_z_at_300_k_w_per_m_k": [0.126, 0.103, 0.143], "by_temperature_w_per_m_k": {"100 K": 0.116, "150 K": 0.121, "200 K": 0.122, "250 K": 0.123, "300 K": 0.124, "400 K": 0.124, "500 K": 0.125, "600 K": 0.125}}, "run_times": ["r²SCAN+rVV10 relaxation, perturbation theory and Allen–Feldman sums in our DFT code (100 atoms): 3,557 s on 16 vCPUs (AMD EPYC)."]}